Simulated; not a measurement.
{"formula": "SrErCuS3", "space_group": "Cmcm", "property": "relaxed structure and formation energy", "method": {"name": "r²SCAN", "program": "our DFT code", "known_error": "On compounds of trivalent lanthanides with 4f in the core in our tests, it missed measured volumes by 1.5% and five formation enthalpies by 0.1 eV per atom on average. Its competing phases and elements may have used one too. Put on one zero, their energies agreed within 0.13 meV per atom in nine of ten, but about one magnetic run in fifty ended in another state."}, "notes": ["A learned potential took the relaxation's first steps, and DFT finished it. No distortion of lower symmetry was looked for, except any that an order of spins or orbitals brings, so the crystal may be unstable against one.", "The hull is built from a list of measured and predicted phases of these elements, in the same method. Most of those were relaxed by a learned potential and then loosely by DFT, which in a few left the potential's cell as it was.", "A label such as S1 counts that element's sites, in the structure's order.", "Er is calculated as trivalent, with its 4f electrons held in the core, so their moment and levels are left out. Its PAW file is pslibrary's, regenerated with an added f projector that was set by agreement with VASP.", "Holding 4f in the core leaves false steps in formation energy from one lanthanide to the next. The energy above the hull mostly cancels these steps. A frozen 4f shell overstates the lanthanides' contraction. In our r²SCAN tests against measured cells, insulators' volumes were typically 2% too large with Pr or Nd and 1 to 2% too small with Dy to Tm, against 0.5% too large with Y, La or Lu.", "r²SCAN puts Cu's and Ag's filled d levels too high, so such a compound's gap is typically 0.6 to 1.1 eV too narrow, and can close."], "values": {"formation_energy_eV_per_atom": -1.959, "energy_above_hull_meV_per_atom": 0, "band_gap_eV": 1.55, "gap_is_direct": false, "least_direct_gap_eV": 1.73, "density_g_per_cm3": 5.36, "volume_Å3_per_atom": 21.4, "magnetic_order_without_4f_moments": "none", "dimensions_of_bonding": 3, "is_polar": false, "nearest_neighbours_Å": {"Cu–S": 2.31, "Er–S": 2.71, "Sr–S": 2.98}, "neighbours": {"Sr": "8 S (2 at 2.98, 4 at 3.08 and 2 at 3.53 Å) and 3 Cu (2 at 3.51 and 1 at 3.59 Å)", "Er": "6 S (2 at 2.71 and 4 at 2.72 Å) and 4 Cu at 3.21 Å [ErS₆ octahedron]", "Cu": "4 S (2 at 2.31 and 2 at 2.37 Å) and 4 Er at 3.21 Å [CuS₄ tetrahedron]", "S1": "2 Cu at 2.37 Å (111° apart), 2 Er at 2.71 Å and 2 Sr at 2.98 Å", "S2": "1 Cu at 2.31 Å, 2 Er at 2.72 Å and 3 Sr (2 at 3.08 and 1 at 3.53 Å)"}, "shortest_distances_of_other_pairs_Å": {"Sr–Sr": 3.91, "Er–Er": 3.91, "Cu–Cu": 3.91}, "lowest_mixture_of_other_formulas": [{"formula": "SrEr2S4", "space_group": "Pnma", "share_of_atoms": 0.583, "formation_energy_eV_per_atom": -2.469, "structure_is_from": "the Materials Project"}, {"formula": "Cu3S2", "space_group": "P-42_1m", "share_of_atoms": 0.208, "formation_energy_eV_per_atom": -0.267, "structure_is_by_analogy": true}, {"formula": "SrS", "space_group": "Fm-3m", "share_of_atoms": 0.167, "formation_energy_eV_per_atom": -2.464, "structure_is_from": "the Materials Project"}, {"formula": "Cu", "share_of_atoms": 0.042}], "energy_above_that_mixture_meV_per_atom": -53}, "measured": ["Measured at 298 K: a = 3.927 Å, b = 12.963 Å and c = 10.097 Å (Ruseikina et al., Acta Crystallographica C, 2019; COD 2021610). The relaxed volume is 0.1% smaller. In the measured cell, the relaxed fractional coordinates put every atom within 0.02 Å of its measured place.", "Measured: volume 21.42 Å³/atom (298 K, diffraction)."], "structure": {"cell": {"a": 3.91, "b": 12.998, "c": 10.105}, "sites": [["Sr", "4c", 0, 0.2517, 0.25], ["Er", "4a", 0, 0, 0], ["Cu", "4c", 0, 0.5277, 0.25], ["S", "4c", 0, 0.9249, 0.25], ["S", "8f", 0, 0.3646, 0.5675]], "relaxed_in": "r²SCAN", "before_relaxation": {"source": "a measured one from the Crystallography Open Database", "space_group": "Cmcm", "cell": {"a": 3.927, "b": 12.963, "c": 10.097}, "sites": [["Sr", "4c", 0, 0.2524, 0.25], ["Er", "4a", 0, 0, 0], ["Cu", "4c", 0, 0.5288, 0.25], ["S", "4c", 0, 0.9245, 0.25], ["S", "8f", 0, 0.3642, 0.5658]]}}, "notes_on_the_results": {"notes": ["Through its 8 S, Sr shares faces with 2 Sr, edges with 4 Sr, 6 Er and 3 Cu, and corners with 4 Er and 4 Cu. Through its 6 S, Er shares edges with 6 Sr, 2 Er and 4 Cu, and corners with 4 Sr and 2 Er (Er–S–Er 138°). Through its 4 S, Cu shares edges with 3 Sr and 4 Er, and corners with 4 Sr and 2 Cu (Cu–S–Cu 111°).", "The formation energy is relative to fcc Sr (ferromagnetic in r²SCAN, unlike the real metal; the moments lower that metal by about 8 meV per Sr atom), hcp Er (taken without spin, though weak 5d moments would lower that metal by about 20 meV per atom in r²SCAN with 4f frozen), fcc Cu and orthorhombic S₈.", "Another structure of this formula, one built by analogy with a form of SrGdCuS₃, in space group Pnma, lies 1 meV per atom below the crystal, which counts as a tie, and has nearly the same volume.", "The relaxed crystal is itself among the listed phases, and the Materials Project or the COD lists a sample in its space group.", "No moments survive from a start with parallel spins.", "The band gap is indirect, from Γ to the zone-boundary point k = (0, 1, 0). The least direct gap lies at the zone-boundary point k = (0, 1, 0). Here k is in the reciprocal axes of the conventional cell."]}, "run_times": {"relaxation_and_ground_state": ["The learned potential PET-OMat, first guess at the structure, which DFT may not use (12 atoms): 9 s on 4 vCPUs (AMD EPYC).", "Our DFT code, r²SCAN single point, 2 runs (12 atoms): 14 s (48 k-points, spin-polarised) and 15 s (180 k-points) on 4 vCPUs (AMD EPYC).", "Our DFT code, r²SCAN relaxation (12 atoms, 48 k-points, 5 steps): 16 s on 4 vCPUs (AMD EPYC).", "Our DFT code, r²SCAN single point with band energies, 2 runs (12 atoms, 48 k-points): 9 s (bands at 8 k-points) and 16 s (bands at 50 k-points) on 4 vCPUs (AMD EPYC).", "Together these used 5.3 vCPU-minutes."]}}